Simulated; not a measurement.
{"formula": "BaNiAu11", "space_group": "C2/m", "property": "Mössbauer parameters", "of": {"nucleus": "197Au"}, "method": {"name": "r²SCAN", "program": "dft", "known_error": "Those of linear gold(I) were 11 to 38% too small, and those of square-planar gold(III) up to 1.9 mm/s off, most of all where the measured one is near zero. These runs use the DFT code's usual PAW data, as the ground state did."}, "notes": ["The hyperfine field rests on the calculated magnetic order, leaves out its orbital and dipolar parts, which can be as large, and isn't given as a value. It has hardly been tested at this nucleus, and may be several times off.", "Spin–orbit coupling is left out, which can move the gradients at and beside Au. In our tests it moved some heavy elements' by next to nothing, and Bi's in Bi₂Se₃ by over half.", "The gradients are those of the magnetic state, whose order, uneven filling of the orbitals or slight distortion can give a site a gradient or an asymmetry that the structure's symmetry forbids.", "Where the asymmetry is near 1, the signs and Vzz's axis say little."], "caution": "The crystal's structure or ground state is in some doubt; see the notes after the results.", "values": {"sites": {"Au1": {"isomer_shift_mm_per_s": null, "quadrupole_splitting_mm_per_s": -2.34, "Vzz_1e21_V_per_m2": -19.4, "asymmetry": 0.94, "Vzz_axis": "at 38° to its shortest bond (to Au)", "contact_hyperfine_field_T": null}, "Au2": {"isomer_shift_mm_per_s": null, "quadrupole_splitting_mm_per_s": 2.56, "Vzz_1e21_V_per_m2": 21.3, "asymmetry": 0.92, "Vzz_axis": "at 75° to its shortest bond (to Au)", "contact_hyperfine_field_T": null}, "Au3": {"isomer_shift_mm_per_s": null, "quadrupole_splitting_mm_per_s": -2.37, "Vzz_1e21_V_per_m2": -21.8, "asymmetry": 0.39, "Vzz_axis": "at 35° to its shortest bond (to Ni)", "contact_hyperfine_field_T": null}, "Au4": {"isomer_shift_mm_per_s": null, "quadrupole_splitting_mm_per_s": -1.36, "Vzz_1e21_V_per_m2": -11.3, "asymmetry": 0.92, "Vzz_axis": "at 44° to its shortest bond (to Ni)", "contact_hyperfine_field_T": null}}}, "structure": {"cell": {"a": 5.642, "b": 13.157, "c": 7.274, "beta": 112.89}, "sites": [["Ba", "2a", 0, 0, 0], ["Ni", "2c", 0, 0, 0.5], ["Au", "2d", 0, 0.5, 0.5], ["Au", "4e", 0.25, 0.25, 0], ["Au", "8j", 0.1202, 0.392, 0.2247], ["Au", "8j", 0.1509, 0.1704, 0.3599]], "relaxed_in": "r²SCAN", "starting_structure": "a calculated one from the Alexandria database"}, "ground_state": {"method": "r²SCAN", "program": "dft", "energy_above_hull_meV_per_atom": 34, "magnetic_order": "antiferromagnetic"}, "notes_on_the_results": {"notes": ["The parameters are for atoms at rest. Velocities are for the γ ray of 77.3 keV. The splitting has the sign of eQVzz, for the ground level's tabulated quadrupole moment Q of +547 mb (Stone, IAEA, INDC(NDS)-0833, 2021). A site's number counts its element's sites in the structure's order.", "At Au1 the isomer shift comes out as +0.73 mm/s.", "At Au1 the calculation gives a contact hyperfine field of size 5.1 T.", "At Au2 the isomer shift comes out as +0.55 mm/s.", "At Au2 the calculation gives a contact hyperfine field of zero.", "At Au3 the isomer shift comes out as +1.06 mm/s.", "At Au3 the calculation gives a contact hyperfine field of size 7.8 T.", "At Au4 the isomer shift comes out as +0.77 mm/s.", "At Au4 the calculation gives a contact hyperfine field of size 9.4 T.", "By Löwdin's projections in the DFT code, Au1's d orbitals hold 9.72 electrons, and dxy + dx²−y² − (dxz + dyz)/2 − dz² is +0.03, with z along the axis of Vzz; Au2's d orbitals hold 9.73 electrons, and dxy + dx²−y² − (dxz + dyz)/2 − dz² is −0.02, with z along the axis of Vzz; Au3's d orbitals hold 9.74 electrons, and dxy + dx²−y² − (dxz + dyz)/2 − dz² is +0.04, with z along the axis of Vzz. These counts move charge from anions to cations, so they compare only between sites with like neighbours, and to about 0.03 electron. A positive imbalance makes Vzz more positive, but uneven p orbitals, which aren't counted, often outweigh it.", "The isomer shift is against a source in Pt, from the density at the nucleus by a straight line that is fitted to the measured shifts of 12 sites. It misses those by nearly a fifth of their range, so the shift isn't given as a value.", "The remaining notes are on the crystal's structure and ground state.", "DFT often gives a metal weak moments that the real one lacks, so this one's may not be real."]}, "run_times": {"this_property": ["r²SCAN single point with electric field gradients (26 atoms, 192 k-points, spin-polarised): 3.9 min on 16 vCPUs (Intel Xeon).", "r²SCAN single point with electric field gradients on a coarser k-mesh as a check, 3 runs (26 atoms, 147 k-points, spin-polarised): 2.4 to 8.2 min each on 16 vCPUs (Intel Xeon), summing to 16 min.", "r²SCAN search for the lowest filling of the orbitals with electric field gradients on a coarser k-mesh as a check (26 atoms, 147 k-points, spin-polarised): 10 min on 16 vCPUs (Intel Xeon).", "r²SCAN single point (26 atoms, 192 k-points, spin-polarised): 6.1 min on 16 vCPUs (Intel Xeon).", "Together these used 9.6 vCPU-hours."]}}